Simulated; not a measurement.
{"series": "Exchange of OMe in M(OMe)3 with NH3, in the gas", "what_changes": "the central atom, M", "about": "These values are gathered from the members' own records, and the series may have further members that aren't given here. A pair of members is compared in the methods that have both. The methods disagree on it if two put it in opposite orders, each by more than any stated margin, and it's otherwise too close to tell if one is within that margin. Signs are counted likewise. A percentage is null where the mean size is within the margin. Agreement between methods doesn't show that they're right.", "quantities": [{"quantity": "the reaction's enthalpy at 298 K, in kJ/mol", "methods_and_checks": ["Single points, in Gaussian bases, on PBE0-D3(BJ) structures, with shared vibrational and spin–orbit terms. CCSD(T) is in a triple-zeta basis, with MP2's correction to quadruple zeta. A member may never have been made. The check that follows covers only the members that are marked as within it. On 30 measured exchange enthalpies (nearly all the mean, per ligand, of replacing all of a centre's halides, methyls or hydrides with HF or water), ωB97M-V is off by a mean of 5 kJ/mol (11%), and passes the marks that were set beforehand."], "members": [{"member": "Sc(OMe)3", "ωB97M-V": 71.8, "PBE0-D3(BJ)": 72.3, "r²SCAN-D4": 75.8, "ωB97M(2)": 75.4, "CCSD(T)": 75.1}, {"member": "Y(OMe)3", "ωB97M-V": 78.3, "PBE0-D3(BJ)": 77.5, "r²SCAN-D4": 80.6, "ωB97M(2)": 80.2, "CCSD(T)": 78.7}, {"member": "La(OMe)3", "ωB97M-V": 85.6, "PBE0-D3(BJ)": 85.0, "r²SCAN-D4": 89.2, "ωB97M(2)": 87.1, "CCSD(T)": 84.3}, {"member": "B(OMe)3", "ωB97M-V": 35.9, "PBE0-D3(BJ)": 31.6, "r²SCAN-D4": 36.7, "ωB97M(2)": 36.8, "CCSD(T)": 38.7}, {"member": "Al(OMe)3", "ωB97M-V": 41.8, "PBE0-D3(BJ)": 39.9, "r²SCAN-D4": 43.7, "ωB97M(2)": 42.5, "CCSD(T)": 43.8}, {"member": "Ga(OMe)3", "ωB97M-V": 12.3, "PBE0-D3(BJ)": 10.9, "r²SCAN-D4": 16.0, "ωB97M(2)": 15.3, "CCSD(T)": 14.3}, {"member": "In(OMe)3", "ωB97M-V": 8.0, "PBE0-D3(BJ)": 7.1, "r²SCAN-D4": 14.0, "ωB97M(2)": 10.9, "CCSD(T)": 8.8}, {"member": "P(OMe)3", "ωB97M-V": 36.6, "PBE0-D3(BJ)": 32.3, "r²SCAN-D4": 38.2, "ωB97M(2)": 38.3, "CCSD(T)": 38.6}, {"member": "As(OMe)3", "ωB97M-V": 25.3, "PBE0-D3(BJ)": 22.2, "r²SCAN-D4": 28.1, "ωB97M(2)": 27.5, "CCSD(T)": 25.8}, {"member": "Sb(OMe)3", "ωB97M-V": 31.2, "PBE0-D3(BJ)": 28.2, "r²SCAN-D4": 32.6, "ωB97M(2)": 32.8, "CCSD(T)": 31.3}, {"member": "Bi(OMe)3", "ωB97M-V": 34.1, "PBE0-D3(BJ)": 31.1, "r²SCAN-D4": 35.7, "ωB97M(2)": 35.5, "CCSD(T)": 33.4}], "agreement": {"margin": 4.0, "all methods": {"on_each_member's_sign": {"agree": 11, "disagree": 0}, "on_each_pair's_order": {"agree": 48, "disagree": 0, "too_close_to_tell": 7}}, "PBE0-D3(BJ) against ωB97M-V": {"on_each_member's_sign": {"agree": 11, "disagree": 0}, "on_each_pair's_order": {"agree": 49, "disagree": 0, "too_close_to_tell": 6}, "mean_difference": -2.07, "mean_absolute_difference_as_percent_of_the_mean_size": 5.2, "mean_absolute_difference_in_changes_between_members_as_percent_of_their_mean_size": 6.3}, "r²SCAN-D4 against ωB97M-V": {"on_each_member's_sign": {"agree": 11, "disagree": 0}, "on_each_pair's_order": {"agree": 50, "disagree": 0, "too_close_to_tell": 5}, "mean_difference": 2.7, "mean_absolute_difference_as_percent_of_the_mean_size": 6.4, "mean_absolute_difference_in_changes_between_members_as_percent_of_their_mean_size": 5.8}, "ωB97M(2) against ωB97M-V": {"on_each_member's_sign": {"agree": 11, "disagree": 0}, "on_each_pair's_order": {"agree": 50, "disagree": 0, "too_close_to_tell": 5}, "mean_difference": 1.95, "mean_absolute_difference_as_percent_of_the_mean_size": 4.6, "mean_absolute_difference_in_changes_between_members_as_percent_of_their_mean_size": 3.6}, "CCSD(T) against ωB97M-V": {"on_each_member's_sign": {"agree": 11, "disagree": 0}, "on_each_pair's_order": {"agree": 50, "disagree": 0, "too_close_to_tell": 5}, "mean_difference": 1.08, "mean_absolute_difference_as_percent_of_the_mean_size": 3.4, "mean_absolute_difference_in_changes_between_members_as_percent_of_their_mean_size": 5.8}}}, {"quantity": "the saddle point's enthalpy over the separate reactants at 298 K, in kJ/mol", "methods_and_checks": ["Single points, in Gaussian bases, on PBE0-D3(BJ) structures, with shared vibrational and spin–orbit terms. CCSD(T) is in a triple-zeta basis, with MP2's correction to quadruple zeta. A member may never have been made. The check that follows covers only the members that are marked as within it. A check on 9 measured activation energies (of β-hydride elimination from alkyls of B, Al and Ga, and of the decay of SiH4, Si2H6 and GeH4) missed its marks, as only 5 gave a saddle in PBE0. With ωB97M-V added for such saddles, 9 of the same cases give one, and ωB97M-V is off by a mean of 10 kJ/mol (6.3%), and most on Si2H6, whose saddle lies under its products. Its changes between like molecules are 83% off, and too few are clear for a verdict. Any complex of the two reactants isn't calculated here. Where a Lewis acid meets a base such as NH3 or H2O, the barrier from their complex can be higher by 100 kJ/mol or more."], "members": [{"member": "Sc(OMe)3", "note": "The saddle lies below the separate reactants, which first bind to each other. In enthalpy the saddle lies below the separate products, so parting those takes more than this barrier.", "ωB97M-V": -23.1, "PBE0-D3(BJ)": -29.1, "r²SCAN-D4": -28.8, "ωB97M(2)": -23.9, "CCSD(T)": -30.9}, {"member": "Y(OMe)3", "note": "PBE0-D3(BJ) gave no saddle here that could be followed down to both sides, so for this barrier the structures and vibrations of the saddle and the reactants are ωB97M-V's. The saddle lies below the separate reactants, which first bind to each other. In enthalpy the saddle lies below the separate products, so parting those takes more than this barrier.", "ωB97M-V": -26.3, "PBE0-D3(BJ)": -31.9, "r²SCAN-D4": -32.5, "ωB97M(2)": -25.8, "CCSD(T)": -30.1}, {"member": "La(OMe)3", "note": "PBE0-D3(BJ) gave no saddle here that could be followed down to both sides, so for this barrier the structures and vibrations of the saddle and the reactants are ωB97M-V's. The saddle lies below the separate reactants, which first bind to each other. In enthalpy the saddle lies below the separate products, so parting those takes more than this barrier.", "ωB97M-V": -7.4, "PBE0-D3(BJ)": -11.5, "r²SCAN-D4": -8.6, "ωB97M(2)": -8.1, "CCSD(T)": -12.2}, {"member": "B(OMe)3", "ωB97M-V": 102.8, "PBE0-D3(BJ)": 92.9, "r²SCAN-D4": 93.8, "ωB97M(2)": 105.9, "CCSD(T)": 106.5}, {"member": "Al(OMe)3", "note": "The saddle lies below the separate reactants, which first bind to each other. In enthalpy the saddle lies below the separate products, so parting those takes more than this barrier.", "ωB97M-V": -30.5, "PBE0-D3(BJ)": -41.2, "r²SCAN-D4": -42.5, "ωB97M(2)": -27.8, "CCSD(T)": -28.2}, {"member": "Ga(OMe)3", "note": "The saddle lies below the separate reactants, which first bind to each other. In enthalpy the saddle lies below the separate products, so parting those takes more than this barrier.", "ωB97M-V": -25.1, "PBE0-D3(BJ)": -34.1, "r²SCAN-D4": -36.1, "ωB97M(2)": -21.9, "CCSD(T)": -23.8}, {"member": "In(OMe)3", "note": "The saddle lies below the separate reactants, which first bind to each other. In enthalpy the saddle lies below the separate products, so parting those takes more than this barrier.", "ωB97M-V": -43.4, "PBE0-D3(BJ)": -49.8, "r²SCAN-D4": -51.1, "ωB97M(2)": -40.8, "CCSD(T)": -41.6}, {"member": "P(OMe)3", "ωB97M-V": 193.3, "PBE0-D3(BJ)": 181.1, "r²SCAN-D4": 176.1, "ωB97M(2)": 196.8, "CCSD(T)": 198.7}, {"member": "As(OMe)3", "ωB97M-V": 129.0, "PBE0-D3(BJ)": 114.7, "r²SCAN-D4": 109.3, "ωB97M(2)": 132.5, "CCSD(T)": 133.2}, {"member": "Sb(OMe)3", "ωB97M-V": 52.5, "PBE0-D3(BJ)": 39.0, "r²SCAN-D4": 35.8, "ωB97M(2)": 55.5, "CCSD(T)": 54.6}, {"member": "Bi(OMe)3", "ωB97M-V": 36.7, "PBE0-D3(BJ)": 24.0, "r²SCAN-D4": 20.9, "ωB97M(2)": 39.4, "CCSD(T)": 38.8}], "agreement": {"margin": 4.0, "all methods": {"on_each_member's_sign": {"agree": 11, "disagree": 0}, "on_each_pair's_order": {"agree": 50, "disagree": 1, "too_close_to_tell": 4}}, "PBE0-D3(BJ) against ωB97M-V": {"on_each_member's_sign": {"agree": 11, "disagree": 0}, "on_each_pair's_order": {"agree": 52, "disagree": 0, "too_close_to_tell": 3}, "mean_difference": -9.49, "mean_absolute_difference_as_percent_of_the_mean_size": 15.6, "mean_absolute_difference_in_changes_between_members_as_percent_of_their_mean_size": 4.8}, "r²SCAN-D4 against ωB97M-V": {"on_each_member's_sign": {"agree": 11, "disagree": 0}, "on_each_pair's_order": {"agree": 52, "disagree": 0, "too_close_to_tell": 3}, "mean_difference": -11.1, "mean_absolute_difference_as_percent_of_the_mean_size": 18.2, "mean_absolute_difference_in_changes_between_members_as_percent_of_their_mean_size": 7.8}, "ωB97M(2) against ωB97M-V": {"on_each_member's_sign": {"agree": 11, "disagree": 0}, "on_each_pair's_order": {"agree": 50, "disagree": 0, "too_close_to_tell": 5}, "mean_difference": 2.12, "mean_absolute_difference_as_percent_of_the_mean_size": 3.9, "mean_absolute_difference_in_changes_between_members_as_percent_of_their_mean_size": 2.0}, "CCSD(T) against ωB97M-V": {"on_each_member's_sign": {"agree": 11, "disagree": 0}, "on_each_pair's_order": {"agree": 50, "disagree": 0, "too_close_to_tell": 5}, "mean_difference": 0.591, "mean_absolute_difference_as_percent_of_the_mean_size": 5.9, "mean_absolute_difference_in_changes_between_members_as_percent_of_their_mean_size": 5.2}}}]}